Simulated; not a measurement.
{"formula": "Ba3Ga2Sn4", "space_group": "C2/m", "property": "plasma frequency and Fermi velocity", "method": {"name": "r²SCAN", "program": "The DFT code and BoltzTraP2 26.3.1", "known_error": "In our tests on 28 metals, its plasma frequencies missed the measured ones by 13% in the median and were mostly too high, most of all in the magnets Fe and FeSn, at 1.7 and 2.6 times the measured."}, "notes": ["BoltzTraP2 interpolated the bands from 516 irreducible k-points. The sums over the Fermi surface are at 300 K, without spin–orbit coupling. The plasma frequency is Drude's, unscreened. All electrons are taken to have one mean free path λ, which isn't calculated. Correlations that make electrons heavier are left out."], "values": {"plasma_frequency_eV": 2.93, "rms_fermi_velocity_1e5_m_per_s": 4.67, "resistivity_times_mean_free_path_1e-16_ohm_m2": 28.1, "lowest_plasma_frequency_eV": 2.56, "highest_plasma_frequency_eV": 3.14, "resistivity_times_mean_free_path_along_best_axis_1e-16_ohm_m2": 24.9, "resistivity_times_mean_free_path_along_worst_axis_1e-16_ohm_m2": 35.5}, "structure": {"cell": {"a": 13.416, "b": 4.627, "c": 9.648, "beta": 92.91}, "sites": [["Ba", "2a", 0, 0, 0], ["Ba", "4i", 0.339, 0, 0.3378], ["Ga", "4i", 0.4233, 0, 0.7551], ["Sn", "4i", 0.0775, 0, 0.3982], ["Sn", "4i", 0.2584, 0, 0.9109]], "relaxed_in": "r²SCAN", "starting_structure": "a calculated one from the Alexandria database"}, "ground_state": {"method": "r²SCAN", "program": "dft", "energy_above_hull_meV_per_atom": 14, "magnetic_order": "none"}, "notes_on_the_results": {"notes": ["The plasma frequency is 3.14 eV at 17° from the normal to the bc plane, 3.07 along b and 2.56 at 17° from c, with a root mean square of 2.93. On their own k-mesh, these sums have 0.50 states per eV and atom at the Fermi level.", "The resistivity times λ is 24.9 × 10⁻¹⁶ Ω m² at 19° from the normal to the bc plane, 26.1 along b and 35.5 at 19° from c, with a harmonic mean of 28.1."]}, "run_times": {"this_property": ["r²SCAN single point with band energies, 5 runs (9 atoms, 144 k-points): from 10 s (bands at 73 k-points) to 42 s (bands at 320 k-points) on 16 vCPUs, summing to 1.7 min.", "BoltzTraP2, band interpolation and Boltzmann transport, 3 runs (9 atoms, 4 bands): from 2 s (73 irreducible k-points) to 3 s (208 irreducible k-points) on 4 vCPUs (AMD EPYC), summing to 7 s.", "Together these used 28 vCPU-minutes."]}}